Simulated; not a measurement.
{"formula": "CsRb2K(TeO3)2", "space_group": "P321", "property": "band gap", "method": {"name": "HSE06, without phonons or spin–orbit coupling, but for the values that name the coupling", "program": "dft", "known_error": "In our tests on crystals other than halides to which it gave 4 to 6 eV, HSE06 missed 14 measured band gaps by 0.4 eV on average, nearly always too narrow, and 28 edges of absorption by as much, either way."}, "notes": ["HSE06's band edges were sought on its k-mesh, at points where the ground state's bands lie at or near their edges, and where its own levels pointed to a narrower gap. So a place that symmetry doesn't fix is usually taken from those bands, and is only rough.", "The change that spin–orbit coupling makes to the gap is from HSE06 made self-consistent with it.", "Coordinates of k are in the reciprocal axes of the conventional cell."], "values": {"band_gap_eV": 4.65, "gap_type": "indirect", "valence_top_at": "Γ", "conduction_bottom_at": "K", "least_direct_gap_eV": 4.86, "least_direct_gap_at": "near k = (0.33, 0.33, 0.11)", "band_gap_with_spin_orbit_eV": 4.65, "least_direct_gap_with_spin_orbit_eV": 4.85}, "structure": {"cell": {"a": 6.497, "c": 7.763}, "sites": [["Cs", "1a", 0, 0, 0], ["Rb", "2d", "1/3", "2/3", 0.3692], ["K", "1b", 0, 0, 0.5], ["Te", "2d", "1/3", "2/3", 0.822], ["O", "6g", 0.1361, 0.7566, 0.7131]], "relaxed_in": "r²SCAN", "starting_structure": "a calculated one from the Open Quantum Materials Database"}, "ground_state": {"method": "r²SCAN", "program": "dft", "energy_above_hull_meV_per_atom": 11, "band_gap_eV": 3.84, "band_gap_with_spin_orbit_eV": 3.84, "magnetic_order": "none"}, "run_times": {"this_property": ["HSE06 single point with band energies, 2 runs (12 atoms, 18 k-points): 16 s (bands at 1 k-point) and 30 s (bands at 5 k-points) on 16 vCPUs (Intel Xeon).", "HSE06+SOC single point with band energies (12 atoms, 18 k-points, bands at 1 k-point): 1.7 min on 16 vCPUs (Intel Xeon).", "Together these used 40 vCPU-minutes."]}}